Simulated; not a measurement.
{"formula": "Nb2PdSe2S4", "space_group": "C2/m", "property": "electric field gradients and quadrupole couplings", "method": {"name": "r²SCAN+rVV10", "program": "dft", "known_error": "In our tests on 74 crystals, 83 quadrupole couplings of various elements lay typically 10% from the measured ones, and within 25% four times in five, though small ones can be far off."}, "notes": ["The gradients are for atoms at rest. Vzz is the tensor's principal value of largest size. A coupling is the size of eQVzz/h, for the isotope's tabulated quadrupole moment Q (Stone, IAEA, INDC(NDS)-0833, 2021). A site's number counts its element's sites in the structure's order."], "caution": "Some of these results are doubtful; see the notes after them.", "values": {"sites": {"Pd": {"Vzz_1e21_V_per_m2": null}, "Nb": {"Vzz_1e21_V_per_m2": 5.24, "asymmetry": 0.8, "Vzz_axis": "at 77° to its shortest bond (to S)", "isotope": "93Nb", "quadrupole_coupling_size_MHz": 40.6, "highest_NQR_line_MHz": 6.4}, "Se": {"Vzz_1e21_V_per_m2": -4.49, "asymmetry": 0.6}, "S1": {"Vzz_1e21_V_per_m2": 6.84, "asymmetry": 0.94, "isotope": "33S", "quadrupole_coupling_size_MHz": 11.5, "highest_NQR_line_MHz": 6.53}, "S2": {"Vzz_1e21_V_per_m2": 6.2, "asymmetry": 0.01, "isotope": "33S", "quadrupole_coupling_size_MHz": 10.4, "highest_NQR_line_MHz": 5.21}}}, "structure": {"cell": {"a": 12.132, "b": 3.296, "c": 10.108, "beta": 115.3}, "sites": [["Pd", "2a", 0, 0, 0], ["Nb", "4i", 0.3239, 0, 0.7174], ["Se", "4i", 0.3452, 0, 0.4583], ["S", "4i", 0.0097, 0, 0.2367], ["S", "4i", 0.2125, 0, 0.1229]], "relaxed_in": "r²SCAN+rVV10", "starting_structure": "a calculated one from the Open Quantum Materials Database"}, "ground_state": {"method": "r²SCAN+rVV10", "program": "dft", "energy_above_hull_meV_per_atom": 15, "magnetic_order": "none"}, "notes_on_the_results": {"notes": ["In 10²¹ V/m², Vzz comes out as +2.23 (asymmetry 0.70) at Pd. That isn't given as a value, since it's what is left of large parts that cancel, on which our codes have disagreed.", "By Löwdin's projections, Nb's d orbitals hold 3.95 electrons, and dxy + dx²−y² − (dxz + dyz)/2 − dz² is +0.02, with z along the axis of Vzz. These counts move charge from anions to cations, so they compare only between sites with like neighbours, and to about 0.03 electron. A positive imbalance makes Vzz more positive, but uneven p orbitals, which aren't counted, often outweigh it.", "At Se, S1 and S2, a coarser mesh of k-points may change the gradient by up to a quarter, or by 0.04 × 10²¹ V/m² where it is small.", "Where the asymmetry is near 1, Vzz's sign and axis say little."]}, "run_times": {"this_property": ["r²SCAN+rVV10 single point with electric field gradients, 2 runs (9 atoms): 21 s (1,152 k-points) and 36 s (2,541 k-points) on 16 vCPUs (AMD EPYC).", "r²SCAN+rVV10 single point (9 atoms, 480 k-points): 15 s on 16 vCPUs (AMD EPYC).", "Together these used 19 vCPU-minutes."]}}